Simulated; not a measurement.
{"step": "Al(dmap)(CH3)* → Al(dmap)* + CH3*", "abbreviations": {"dmap": "1-dimethylamino-2-propoxide, C5H12NO"}, "face": "NiAl(100)", "about": "Part of a network of reactions for the thermal atomic layer deposition of NiAl on itself. The slab was cut from the crystal at rev-vdW-DF2's lattice (a = 2.881 Å), and is 8.6 Å thick, with its lowest 57% of atoms held and Al outermost. In rev-vdW-DF2 its surface energy is 26% above that of the lowest face that was tried, (110), at chemical potentials midway between those of the film's equilibria with its two neighbouring solids. In rev-vdW-DF2's tests of this slab with Cl, CO and an adatom, a finer k-mesh than the energies' moved an energy of adsorption by up to 0.02 eV (1.4%), a wider cell (where the site was the same) by 0.007 eV (0.4%), and more held layers by 0.03 eV (1.9%), where the percentages are of those energies' mean size.", "method": "Plane-wave PAW DFT in our DFT code. rev-vdW-DF2 made the structures and vibrations, from starts that learned potentials proposed, and r²SCAN+rVV10, optB88-vdW and RPBE are single points on those structures. optB88-vdW is close kin to rev-vdW-DF2, so their agreement shows little, and RPBE has no dispersion, so it binds large fragments too weakly. A star marks what is adsorbed. Each fragment is alone in its cell on a clean face, where a film that grows is crowded and rough. Energies are electronic, with no zero-point energy unless they say so. The slab is Al48Ni36, with its lowest 48 atoms held, in a cell of 1.00 nm² by 27.5 Å, with a dipole correction. Its k-mesh is 2×2 shifted for structures and 3×3 shifted for energies, which are extrapolated from a Gaussian smearing of 0.2 eV. Each energy had a search for lower electronic states. rev-vdW-DF2's also tested for a magnet, and the other methods have spin only where it found one. Wavenumbers are with the slab held still, so by the reduced mass the stretch of a bond to one of its atoms is too low, by up to about half where that atom is much the lighter. Reactants and products are each at their lowest found, and apart, from runs that aren't among those timed here. Atoms count as bonded within 1.22 times the sum of their covalent radii plus 0.1 Å, and hollows of different stacking aren't told apart.", "search": "The learned potential PET-MAD began 18 scans and 40 guesses with the bonds half made, and refined the lowest, which it also tried at 24 other places. Another learned potential climbed from 32 copies of the lowest tops. DFT tried 3 of the lowest paths, and a lower one may exist. Moves between sites and conformers are taken to be faster than the step. One calculator jumped between all these structures, which is the likely cause of any warning on its trajectory's energy.", "known_errors": ["Against 15 barriers of small molecules on Ru, Rh, Ir and NiAl, derived from measurements (three are those of functionals that match molecular beams, one of them RPBE), the mean absolute error was 0.41 eV (46% of the mean size) in rev-vdW-DF2, 0.50 (55%) in r²SCAN+rVV10, 0.35 (39%) in optB88-vdW and 0.16 (18%) in RPBE. On average rev-vdW-DF2 put the 7 from the gas 0.56 eV (77%) too low, the 5 splittings on the surface 0.29 eV (31%) too low and the 3 recombinations 0.28 eV (22%) too high. In rev-vdW-DF2, 29 differences between them of over 0.2 eV (0.87 on average) were 58% off, and 86% had the right sign. So rev-vdW-DF2 missed our pass mark (0.2 eV and 25%, with differences under 50% off and 85% right in sign). RPBE met it. Trends between faces are barely tested. No measured case had a halogen, a precursor or a large ligand, or was on Mo or a silicide.", "In all 26 whole reactions that were checked against tabulated enthalpies (of metal halides, carbonyls and RuO₄), all four methods put the way from the gaseous precursor to the film too far uphill, by a mean 1.6 to 1.9 eV a molecule (47% to 57% of the mean size). Their spread doesn't show this error, and how it's shared among the steps is unknown.", "A random 162 steps were searched again on PET-MAD alone, about three times as hard and from another seed. In rev-vdW-DF2 its top was over 0.1 eV lower (about 14% of a typical barrier) in 24, and that much higher in 11. Only 10 of the lower ones were converged saddles that lead to the products, and those were at most 0.5 eV lower.", "As a test of the program alone, VASP made r²SCAN+rVV10 single points on the same structures for 1099 steps of smaller fragments without spin. Its barriers differed from our DFT code's by a mean 0.004 eV (0.6% of their mean size), and by at most 0.03."], "outcome": "In DFT a rough band between a minimum of the reactants and one of the products showed no saddle above both, so the top is the highest minimum on it.", "top_above_the_reactants_eV": {"r²SCAN+rVV10": 0.07, "optB88-vdW": 0.27, "RPBE": 0.36}, "reaction_energy_eV": {"r²SCAN+rVV10": -0.49, "optB88-vdW": -0.36, "RPBE": -0.46, "signs": "agree"}, "rates": {"about": "By transition-state theory, at kT/h over the highest in free energy of the top and the two sides, with no tunnelling, diffusion or count of equivalent paths. Where two fragments meet, a constant is per site, and is to be multiplied by both coverages. The adsorbate's atoms vibrate harmonically on a rigid slab, with imaginary modes and those under 50 cm⁻¹ raised to that, which understates the entropy of what is loosely bound.", "°C": [200, 300, 400], "forward": {"rev-vdW-DF2_zero_point_change_to_the_top_eV": -0.01, "rev-vdW-DF2_prefactor_over_the_top_at_300_°C_per_s": "5.4e+12", "log10_rate_constant_per_s": {"rev-vdW-DF2": [10.9, 11.3, 11.6], "r²SCAN+rVV10": [12.1, 12.2, 12.4], "optB88-vdW": [9.9, 10.5, 10.9], "RPBE": [9.0, 9.7, 10.2], "range": [3.1, 2.5, 2.2], "range_without_RPBE": [2.2, 1.7, 1.5]}}, "backward": {"rev-vdW-DF2_zero_point_change_to_the_top_eV": 0.0, "rev-vdW-DF2_prefactor_over_the_top_at_300_°C_per_s": "1.5e+12", "log10_rate_constant_per_s": {"rev-vdW-DF2": [5.8, 7.0, 7.8], "r²SCAN+rVV10": [6.1, 7.2, 8.0], "optB88-vdW": [5.4, 6.6, 7.5], "RPBE": [3.4, 5.0, 6.1], "range": [2.7, 2.2, 1.9], "range_without_RPBE": [0.7, 0.6, 0.5]}}}, "in_rev-vdW-DF2": {"apart": {"Al(dmap)(CH3)*": "Al to 2 Al; O to 1 Al", "Al(dmap)*": "Al to 4 Al; O to 1 Al", "CH3*": "C to 1 Al"}, "along_the_path": {"before": {"eV_against_the_top_on_the_structures_mesh": 0.0, "parting_Al1–C2_Å": 2.21, "bonded": "Al to 4 Al; C to 1 Al; O to 1 Al"}, "top": {"eV_against_the_top_on_the_structures_mesh": 0.0, "parting_Al1–C2_Å": 2.21, "bonded": "Al to 4 Al; C to 1 Al; O to 1 Al"}, "after": {"eV_against_the_top_on_the_structures_mesh": -0.13, "parting_Al1–C2_Å": 3.22, "bonded": "Al to 3 Al; C to 1 Al; O to 1 Al"}}, "at_the_top": {"bonds_to_the_slab_Å": {"Al1–Al(s)": [2.55, 2.72, 2.76, 2.88], "C2–Al(s)": [2.19], "O12–Al(s)": [1.89]}, "own_bonds_Å": {"Al1–C2": 2.21, "C6–C10": 1.52, "Al1–O12": 1.91, "C10–O12": 1.44, "C10–C13": 1.53, "Al1–N16": 2.11, "C13–N16": 1.49, "N16–C17": 1.48, "N16–C21": 1.49}, "bader_charge_e": -0.79, "bader_charges_e": {"Al1": 1.13, "C2": -0.89, "C6": 0.01, "C10": 0.47, "O12": -1.44, "C13": 0.29, "N16": -1.11, "C17": 0.3, "C21": 0.27}, "work_function_eV": {"clean": 4.22, "with_it": 2.4}, "largest_move_of_a_slab_atom_Å": 0.17, "wavenumbers_cm-1": "48 64 75 116 128 142 147 158 168 204 215 229 243 253 269 295 306 359 369 392 417 474 492 497 512 588 662 815 844 902 914 983 999 1047 1067 1078 1112 1159 1168 1179 1227 1256 1294 1317 1345 1358 1367 1378 1389 1413 1418 1421 1429 1433 1443 1452 1455 2830 2862 2912 2923 2928 2929 2931 2982 2995 3006 3007 3008 3008 3031 3050", "structure_Å": "Al1 0.00 0.00 1.74; C2 -2.11 -0.47 2.23; H3 -2.47 0.50 2.61; H4 -1.64 -1.06 3.04; H5 -3.01 -1.08 2.04; C6 1.11 -3.65 3.41; H7 0.06 -3.87 3.65; H8 1.73 -3.89 4.29; H9 1.42 -4.31 2.59; C10 1.29 -2.20 3.02; H11 2.34 -2.01 2.73; O12 0.45 -1.85 1.90; C13 0.87 -1.27 4.17; H14 1.58 -1.35 5.01; H15 -0.12 -1.59 4.53; N16 0.75 0.14 3.71; C17 -0.12 0.93 4.61; H18 0.33 1.01 5.61; H19 -0.24 1.94 4.18; H20 -1.10 0.46 4.69; C21 2.09 0.78 3.66; H22 2.77 0.20 3.03; H23 2.50 0.86 4.69; H24 1.99 1.78 3.22; Al(s) -0.32 1.91 0.08; Al(s) 2.12 0.26 -0.01; Al(s) -2.04 -0.60 0.05; Al(s) 0.50 -2.29 0.07"}}, "run_times": ["a search for a fragment's poses with the learned potential PET-MAD (108 atoms): 725 s on 16 vCPUs (Intel Xeon).", "a search for a step's saddles with the learned potential PET-MAD (108 atoms): 1,239 s on 16 vCPUs (AMD EPYC).", "rev-vdW-DF2 search for a saddle and its ends in our DFT code, with the learned potential PET-MAD choosing the steps (108 atoms): 1,510 s on 16 vCPUs (AMD EPYC).", "rev-vdW-DF2 relaxation of a slab in our DFT code (84 atoms): 53 s on 16 vCPUs (Intel Xeon).", "rev-vdW-DF2 single point on a slab in our DFT code, with a search for lower electronic states, 3 runs (84 to 108 atoms): 37 to 807 s each on 16 vCPUs (AMD EPYC, Intel Xeon).", "r²SCAN+rVV10 single point on a slab in our DFT code, with a search for lower electronic states, 2 runs (84 to 108 atoms): 130 to 307 s each on 16 vCPUs (AMD EPYC, Intel Xeon).", "optB88-vdW single point on a slab in our DFT code, with a search for lower electronic states, 2 runs (84 to 108 atoms): 73 s each on 16 vCPUs (Intel Xeon).", "RPBE single point on a slab in our DFT code, with a search for lower electronic states, 2 runs (84 to 108 atoms): 44 to 74 s each on 16 vCPUs (Intel Xeon).", "searches for saddles and their ends with a learned potential, and not DFT (108 atoms): 13 s on one shared H100.", "rev-vdW-DF2 force constants of an adsorbate by finite differences in our DFT code, 4 runs (108 atoms): 577 to 1,655 s each on 16 vCPUs (Intel Xeon)."]}